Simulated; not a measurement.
{"formula": "BiMnO3", "space_group": "Cc", "property": "plasma frequency and Fermi velocity", "method": {"name": "r²SCAN+U (U = 1.7 eV on Mn)", "program": "The DFT code and BoltzTraP2 26.3.1", "known_error": "In our tests on 28 metals, its plasma frequencies missed the measured ones by 13% in the median and were mostly too high, most of all in the magnets Fe and FeSn, at 1.7 and 2.6 times the measured."}, "notes": ["BoltzTraP2 interpolated the bands from 3180 irreducible k-points. The sums over the Fermi surface are at 300 K, without spin–orbit coupling. The plasma frequency is Drude's, unscreened. All electrons are taken to have one mean free path λ, which isn't calculated. Correlations that make electrons heavier are left out.", "These figures depend on the U, and this method can leave a real Mott insulator metallic.", "These are the figures of the magnetic order that is given, and can change much with that order.", "The remaining notes are on the crystal's structure and ground state.", "A crystal with this formula and space group has been made, but this one began from another, predicted structure, and needn't have the same arrangement of atoms.", "r²SCAN+U can choose the wrong magnetic order, or give one to a crystal that really has none."], "caution": "Some of these results are doubtful; see the notes after them.", "structure": {"cell": {"a": 9.673, "b": 5.57, "c": 5.66, "beta": 125.42}, "sites": [["Bi", "4a", 0, 0.249, 0], ["Mn", "4a", 0.2195, 0.2502, 0.6551], ["O", "4a", 0.1712, 0.0114, 0.8762], ["O", "4a", 0.237, 0.4616, 0.3632], ["O", "4a", 0.4669, 0.1846, 0.8668]], "relaxed_in": "r²SCAN+U (U = 1.7 eV on Mn)", "starting_structure": "a calculated one from the Alexandria database"}, "values": {"plasma_frequency_eV": 1.23, "rms_fermi_velocity_1e5_m_per_s": 3.32, "resistivity_times_mean_free_path_1e-16_ohm_m2": 116, "lowest_plasma_frequency_eV": 1.16, "highest_plasma_frequency_eV": 1.3, "resistivity_times_mean_free_path_along_best_axis_1e-16_ohm_m2": 103, "resistivity_times_mean_free_path_along_worst_axis_1e-16_ohm_m2": 142, "spin_polarisation_of_current_percent": 100}, "ground_state": {"method": "r²SCAN+U", "program": "dft", "energy_above_hull_meV_per_atom": 28, "magnetic_order": "ferromagnetic", "kind_of_order_is_decided_in_this_method": false}, "notes_on_the_results": {"notes": ["The plasma frequency is 1.30 eV along c, 1.23 along b and 1.16 normal to the bc plane, with a root mean square of 1.23.", "The resistivity times λ is 103 × 10⁻¹⁶ Ω m² at 3° from c, 111 along b and 142 at 3° from the normal to the bc plane, with a harmonic mean of 116.", "The mean plasma frequency is 1.23 eV for the majority spin and 0.00 eV for the minority spin, which add in squares. In these sums the two spins have 0.07 and 0.00 states per eV and atom. With one relaxation time, the current's spin polarisation is 100%, in favour of the majority spin.", "In this method it has few carriers, whose number rests on a slight overlap of the bands, so these figures are only rough.", "The remaining notes are on the crystal's structure and ground state.", "Another structure of this formula, one from the Materials Project in space group C2/c, lies 6 meV per atom below the crystal.", "The crystal comes out as a metal with its U, which suits insulators: a U favours moments, and an order of charges or orbitals that would open a gap can be missed."]}, "run_times": {"this_property": ["r²SCAN+U single point with band energies, 11 runs (10 atoms, 9×9×9 k-mesh, spin-polarised): from 41 s (bands at 163 k-points) to 1.9 min (bands at 795 k-points) on 16 vCPUs (Intel Xeon), summing to 12 min.", "BoltzTraP2, band interpolation and Boltzmann transport, 3 runs (10 atoms, 3 bands): from 3 s (476 irreducible k-points) to 10 s (1,233 irreducible k-points) on 4 vCPUs (AMD EPYC), summing to 17 s.", "BoltzTraP2, band interpolation and Boltzmann transport (10 atoms, 3 bands, 3,180 irreducible k-points): 25 s on 32 vCPUs (Intel Xeon).", "Together these used 3.5 vCPU-hours."]}}